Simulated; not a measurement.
{"formula": "C4H14N3O12S2Tb", "space_group": "P-1", "property": "electric field gradients and quadrupole couplings", "method": {"name": "r²SCAN+rVV10", "program": "our DFT code", "known_error": "In our tests on 74 crystals, 83 quadrupole couplings of various elements lay typically 10% from the measured ones, and within 25% four times in five, though small ones can be far off."}, "notes": ["The gradients are for atoms at rest. Vzz is the tensor's principal value of largest size. A coupling is the size of eQVzz/h, for the isotope's tabulated quadrupole moment Q (Stone, IAEA, INDC(NDS)-0833, 2021). A site's number counts its element's sites in the structure's order.", "Our tests had no ²H, and no ¹⁴N in a molecule. Where water or a CH₃, NH₃ or NH₄ group turns, a measured coupling is an average, and can be far smaller.", "Any hyperfine field from the 4f moments of Tb is left out.", "The remaining notes are on the crystal's structure and ground state.", "Tb is calculated as trivalent, with its 4f electrons held in the core, so their moment and levels are left out. Its PAW file is pslibrary's, regenerated with an added f projector that was set by agreement with VASP.", "Tb's filled 4f level can really lie above the anions' bands, and narrow the gap greatly.", "The gap in r²SCAN+rVV10 is usually too narrow, unless a real 4f level lies inside it."], "caution": "Some of these results are doubtful; see the notes after them.", "values": {"sites": {"N1": {"Vzz_1e21_V_per_m2": 0.64, "asymmetry": 0.29, "Vzz_axis": "at 89° to its shortest bond (to O)", "isotope": "14N", "quadrupole_coupling_size_MHz": 0.316, "highest_NQR_line_MHz": 0.26}, "N2": {"Vzz_1e21_V_per_m2": 0.43, "asymmetry": 0.42, "Vzz_axis": "at 89° to its shortest bond (to O)", "isotope": "14N", "quadrupole_coupling_size_MHz": 0.214, "highest_NQR_line_MHz": 0.183}, "N3": {"Vzz_1e21_V_per_m2": 0.62, "asymmetry": 0.74, "Vzz_axis": "at 84° to its shortest bond (to O)", "isotope": "14N", "quadrupole_coupling_size_MHz": 0.308, "highest_NQR_line_MHz": 0.288}, "H1": {"Vzz_1e21_V_per_m2": 2.75, "asymmetry": 0.03, "isotope": "2H", "quadrupole_coupling_size_MHz": 0.19, "highest_NQR_line_MHz": 0.144}, "H2": {"Vzz_1e21_V_per_m2": 2.72, "asymmetry": 0.05, "isotope": "2H", "quadrupole_coupling_size_MHz": 0.188, "highest_NQR_line_MHz": 0.143}, "H3": {"Vzz_1e21_V_per_m2": 2.76, "asymmetry": 0.04, "isotope": "2H", "quadrupole_coupling_size_MHz": 0.19, "highest_NQR_line_MHz": 0.145}, "H4": {"Vzz_1e21_V_per_m2": 2.76, "asymmetry": 0.03, "isotope": "2H", "quadrupole_coupling_size_MHz": 0.191, "highest_NQR_line_MHz": 0.144}, "H5": {"Vzz_1e21_V_per_m2": 2.77, "asymmetry": 0.04, "isotope": "2H", "quadrupole_coupling_size_MHz": 0.191, "highest_NQR_line_MHz": 0.146}, "H6": {"Vzz_1e21_V_per_m2": 2.81, "asymmetry": 0.04, "isotope": "2H", "quadrupole_coupling_size_MHz": 0.194, "highest_NQR_line_MHz": 0.148}, "H7": {"Vzz_1e21_V_per_m2": 2.72, "asymmetry": 0.05, "isotope": "2H", "quadrupole_coupling_size_MHz": 0.188, "highest_NQR_line_MHz": 0.143}, "H8": {"Vzz_1e21_V_per_m2": 2.7, "asymmetry": 0.05, "isotope": "2H", "quadrupole_coupling_size_MHz": 0.187, "highest_NQR_line_MHz": 0.142}, "H9": {"Vzz_1e21_V_per_m2": 2.82, "asymmetry": 0.05, "isotope": "2H", "quadrupole_coupling_size_MHz": 0.195, "highest_NQR_line_MHz": 0.148}, "H10": {"Vzz_1e21_V_per_m2": 2.79, "asymmetry": 0.03, "isotope": "2H", "quadrupole_coupling_size_MHz": 0.193, "highest_NQR_line_MHz": 0.146}, "H11": {"Vzz_1e21_V_per_m2": 3.95, "asymmetry": 0.12, "isotope": "2H", "quadrupole_coupling_size_MHz": 0.273, "highest_NQR_line_MHz": 0.213}, "H12": {"Vzz_1e21_V_per_m2": 2.73, "asymmetry": 0.04, "isotope": "2H", "quadrupole_coupling_size_MHz": 0.188, "highest_NQR_line_MHz": 0.143}, "H13": {"Vzz_1e21_V_per_m2": 2.75, "asymmetry": 0.04, "isotope": "2H", "quadrupole_coupling_size_MHz": 0.19, "highest_NQR_line_MHz": 0.144}, "H14": {"Vzz_1e21_V_per_m2": 3.66, "asymmetry": 0.14, "isotope": "2H", "quadrupole_coupling_size_MHz": 0.253, "highest_NQR_line_MHz": 0.198}, "Tb": {"Vzz_1e21_V_per_m2": null}, "C1": {"Vzz_1e21_V_per_m2": 2.47, "asymmetry": 0.2}, "C2": {"Vzz_1e21_V_per_m2": 2.54, "asymmetry": 0.04}, "C3": {"Vzz_1e21_V_per_m2": 2.44, "asymmetry": 0.05}, "C4": {"Vzz_1e21_V_per_m2": 2.4, "asymmetry": 0.12}, "O1": {"Vzz_1e21_V_per_m2": 21.6, "asymmetry": 0.58, "isotope": "17O", "quadrupole_coupling_size_MHz": 13.4, "highest_NQR_line_MHz": 3.8}, "O2": {"Vzz_1e21_V_per_m2": 21.5, "asymmetry": 0.65, "isotope": "17O", "quadrupole_coupling_size_MHz": 13.3, "highest_NQR_line_MHz": 3.74}, "O3": {"Vzz_1e21_V_per_m2": 21.7, "asymmetry": 0.59, "isotope": "17O", "quadrupole_coupling_size_MHz": 13.4, "highest_NQR_line_MHz": 3.81}, "O4": {"Vzz_1e21_V_per_m2": -20.8, "asymmetry": 0.93, "isotope": "17O", "quadrupole_coupling_size_MHz": 12.8, "highest_NQR_line_MHz": 3.44}, "O5": {"Vzz_1e21_V_per_m2": -21.2, "asymmetry": 0.84, "isotope": "17O", "quadrupole_coupling_size_MHz": 13.1, "highest_NQR_line_MHz": 3.57}, "O6": {"Vzz_1e21_V_per_m2": 21.6, "asymmetry": 0.66, "isotope": "17O", "quadrupole_coupling_size_MHz": 13.4, "highest_NQR_line_MHz": 3.75}, "O7": {"Vzz_1e21_V_per_m2": 21.6, "asymmetry": 0.64, "isotope": "17O", "quadrupole_coupling_size_MHz": 13.4, "highest_NQR_line_MHz": 3.75}, "O8": {"Vzz_1e21_V_per_m2": 16.7, "asymmetry": 0.12, "isotope": "17O", "quadrupole_coupling_size_MHz": 10.3, "highest_NQR_line_MHz": 3.09}, "O9": {"Vzz_1e21_V_per_m2": -20.9, "asymmetry": 0.9, "isotope": "17O", "quadrupole_coupling_size_MHz": 12.9, "highest_NQR_line_MHz": 3.47}, "O10": {"Vzz_1e21_V_per_m2": -14.5, "asymmetry": 0.73, "isotope": "17O", "quadrupole_coupling_size_MHz": 8.99, "highest_NQR_line_MHz": 2.48}, "O11": {"Vzz_1e21_V_per_m2": 16.6, "asymmetry": 0.16, "isotope": "17O", "quadrupole_coupling_size_MHz": 10.3, "highest_NQR_line_MHz": 3.07}, "O12": {"Vzz_1e21_V_per_m2": 21.8, "asymmetry": 0.48, "isotope": "17O", "quadrupole_coupling_size_MHz": 13.5, "highest_NQR_line_MHz": 3.89}, "S1": {"Vzz_1e21_V_per_m2": -21.3, "asymmetry": 0.52, "isotope": "33S", "quadrupole_coupling_size_MHz": 35.7, "highest_NQR_line_MHz": 18.6}, "S2": {"Vzz_1e21_V_per_m2": -20.9, "asymmetry": 0.48, "isotope": "33S", "quadrupole_coupling_size_MHz": 35.1, "highest_NQR_line_MHz": 18.2}}}, "structure": {"cell": {"a": 7.885, "b": 7.799, "c": 13.814, "alpha": 74.25, "beta": 84.42, "gamma": 66.16}, "sites": [["N", "2i", 0.0216, 0.0763, 0.1089], ["N", "2i", 0.1141, 0.7931, 0.5963], ["N", "2i", 0.3681, 0.355, 0.869], ["H", "2i", 0.012, 0.6745, 0.1047], ["H", "2i", 0.0658, 0.3118, 0.7112], ["H", "2i", 0.0665, 0.4333, 0.3404], ["H", "2i", 0.1101, 0.4154, 0.157], ["H", "2i", 0.103, 0.6121, 0.3853], ["H", "2i", 0.2365, 0.5322, 0.068], ["H", "2i", 0.2294, 0.2685, 0.5], ["H", "2i", 0.2857, 0.8219, 0.3906], ["H", "2i", 0.3075, -0.0311, 0.2703], ["H", "2i", 0.2786, 0.4022, 0.5735], ["H", "2i", 0.3983, 0.9438, 0.9078], ["H", "2i", 0.4247, 0.3333, 0.47], ["H", "2i", 0.4732, 0.7221, 0.3091], ["H", "2i", 0.4672, 0.7285, 0.9717], ["Tb", "2i", 0.2958, 0.7589, 0.7764], ["C", "2i", 0.0669, 0.5783, 0.3206], ["C", "2i", 0.1384, 0.5459, 0.1294], ["C", "2i", 0.3372, 0.2936, 0.5304], ["C", "2i", 0.3832, 0.8508, 0.3334], ["O", "2i", 0.0473, 0.0286, 0.8268], ["O", "2i", 0.0248, 0.8321, 0.6744], ["O", "2i", 0.055, 0.7425, 0.8967], ["O", "2i", 0.0387, 0.7921, 0.5232], ["O", "2i", 0.1514, 0.0084, 0.0566], ["O", "2i", 0.2852, 0.4451, 0.7849], ["O", "2i", 0.2871, 0.7517, 0.599], ["O", "2i", 0.3413, 0.0328, 0.6952], ["O", "2i", 0.3944, 0.1871, 0.9096], ["O", "2i", 0.4233, 0.813, 0.9051], ["O", "2i", 0.4027, 0.3851, 0.2688], ["O", "2i", 0.4246, 0.4513, 0.9103], ["S", "2i", 0.241, 0.5803, 0.2281], ["S", "2i", 0.476, 0.068, 0.6124]], "relaxed_in": "r²SCAN+rVV10", "starting_structure": "a measured one from the Crystallography Open Database"}, "ground_state": {"method": "r²SCAN+rVV10", "program": "our DFT code", "energy_above_hull_meV_per_atom": 503, "magnetic_order_without_4f_moments": "none"}, "notes_on_the_results": {"notes": ["In 10²¹ V/m², Vzz comes out as −5.27 (asymmetry 0.95) at Tb. That isn't given as a value, since the 4f electrons are frozen as a round shell, which leaves out their own gradient.", "By Löwdin's projections, N1's p orbital along the axis of Vzz holds 0.98 electrons, and the two across it 1.07 each on average; N2's p orbital along the axis of Vzz holds 0.98 electrons, and the two across it 1.07 each on average; N3's p orbital along the axis of Vzz holds 0.98 electrons, and the two across it 1.07 each on average. These counts move charge from anions to cations, so they compare only between sites with like neighbours, and to about 0.03 electron. In our tests an imbalance of under 0.2 electron followed the gradient poorly.", "Where the asymmetry is near 1, Vzz's sign and axis say little.", "The remaining notes are on the crystal's structure and ground state.", "The crystal's relaxation moved far from the starting structure."]}, "run_times": {"this_property": ["Our DFT code, r²SCAN+rVV10 single point with electric field gradients (72 atoms, 60 k-points): 55 s on 16 vCPUs (Intel Xeon).", "Our DFT code, r²SCAN+rVV10 single point (72 atoms, 60 k-points): 97 s on 16 vCPUs (Intel Xeon).", "Together these used 41 vCPU-minutes."]}}